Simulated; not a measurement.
{"formula": "VRhIr", "space_group": "Cmcm", "property": "electric field gradients and quadrupole couplings", "method": {"name": "r²SCAN", "program": "dft", "known_error": "These runs use's own PAW data, which differ from the ground state's."}, "notes": ["The gradients are for atoms at rest. Vzz is the tensor's principal value of largest size. A coupling is the size of eQVzz/h, for the isotope's tabulated quadrupole moment Q (Stone, IAEA, INDC(NDS)-0833, 2021).", "Spin–orbit coupling is left out, which can move the gradients at and beside Ir. In our tests it moved some heavy elements' by next to nothing, and Bi's in Bi₂Se₃ by over half."], "caution": "Some of these results are doubtful; see the notes after them.", "values": {"sites": {"V": {"Vzz_1e21_V_per_m2": -0.87, "asymmetry": 0.63, "isotope": "51V", "quadrupole_coupling_size_MHz": 1.09, "highest_NQR_line_MHz": 0.224}, "Rh": {"Vzz_1e21_V_per_m2": -1.8, "asymmetry": 0.81}, "Ir": {"Vzz_1e21_V_per_m2": 6.11, "asymmetry": 0.98, "isotope": "191Ir", "quadrupole_coupling_size_MHz": 121, "highest_NQR_line_MHz": 69.2}}}, "structure": {"cell": {"a": 2.74, "b": 13.879, "c": 4.295}, "sites": [["V", "4c", 0, 0.1088, 0.25], ["Rh", "4c", 0, 0.7725, 0.25], ["Ir", "4c", 0, 0.4411, 0.25]], "relaxed_in": "r²SCAN", "starting_structure": "a calculated one from the Alexandria database"}, "ground_state": {"method": "r²SCAN", "program": "dft", "energy_above_hull_meV_per_atom": 79, "magnetic_order": "none"}, "notes_on_the_results": {"notes": ["By Löwdin's projections in the DFT code, Ir's d orbitals hold 7.92 electrons, and dxy + dx²−y² − (dxz + dyz)/2 − dz² is −0.02, with z along the axis of Vzz. These counts move charge from anions to cations, so they compare only between sites with like neighbours, and to about 0.03 electron. A positive imbalance makes Vzz more positive, but uneven p orbitals, which aren't counted, often outweigh it.", "The gradient at Ir is less sure than the known error says.", "At V and Rh, a coarser mesh of k-points may change the gradient by up to a quarter, or by 0.04 × 10²¹ V/m² where it is small.", "Where the asymmetry is near 1, Vzz's sign and axis say little."]}, "run_times": {"this_property": ["r²SCAN single point with electric field gradients (6 atoms, 4,800 k-points): 2.0 min on 4 vCPUs (Intel Xeon).", "r²SCAN single point with electric field gradients on a coarser k-mesh as a check (6 atoms, 2,250 k-points): 57 s on 4 vCPUs (Intel Xeon).", "r²SCAN single point (6 atoms, 1,080 k-points): 40 s on 4 vCPUs (Intel Xeon).", "Together these used 14 vCPU-minutes."]}}